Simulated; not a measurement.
{"material": "amorphous Cu₅₁La₄₉", "nominal_atomic_percent": {"Cu": 51.0, "La": 49.0}, "how_its_cells_were_made": "The learned potential PET-MAD-S 1.6 cooled 6 melts of about 100 atoms (starting temperature 1300 to 1500 K) at 10 to 11 K/ps, with its pressure corrected to DFT's, to 45% of their starting temperature, and then to 300 K in a few ps. VASP, in r²SCAN at one k-point, without spin, then relaxed each glass's atoms and volume at 0 K. So fast a quench leaves more disorder than a real glass has, and the composition may really crystallise or unmix.", "cell": "Number 6 of 6. One cell's values scatter about the glass's.", "atoms_in_the_cell": {"Cu": 51, "La": 49}, "structure": {"method": "A learned potential's quench, relaxed in r²SCAN by VASP.", "cubic_cell_side_angstrom": 13.469, "positions_angstrom": {"Cu": [[10.25, 11.83, 2.69], [3.28, 12.44, 9.39], [8.82, 0.59, 10.71], [6.76, 3.53, 4.45], [7.52, 2.89, 10.43], [0.43, 7.81, 8.4], [2.93, 8.08, 3.02], [4.73, 2.87, 10.02], [0.81, 9.62, 3.08], [0.98, 11.74, 1.75], [3.39, 4.17, 11.88], [11.7, 7.52, 7.02], [3.68, 12.59, 11.9], [10.92, 0.91, 11.88], [1.33, 12.35, 12.73], [6.86, 8.29, 9.12], [12.38, 5.38, 12.65], [12.4, 1.73, 9.8], [8.1, 1.77, 5.52], [10.99, 6.05, 2.93], [9.63, 10.03, 11.93], [10.4, 6.18, 0.5], [7.74, 5.29, 5.97], [0.86, 0.03, 9.0], [8.69, 2.02, 12.79], [13.11, 4.75, 3.12], [5.91, 7.94, 12.93], [12.4, 5.97, 5.08], [3.86, 7.83, 11.46], [7.06, 0.14, 7.2], [10.36, 9.97, 6.93], [10.59, 12.14, 11.04], [0.82, 2.63, 8.61], [13.02, 13.23, 11.25], [12.26, 10.47, 2.02], [12.84, 2.26, 12.28], [0.06, 4.07, 10.75], [8.63, 9.85, 3.86], [12.94, 2.26, 3.29], [6.16, 6.25, 7.73], [7.7, 11.78, 2.71], [4.28, 3.03, 5.21], [6.39, 10.79, 4.62], [9.99, 6.38, 5.59], [12.86, 9.71, 7.09], [2.15, 5.71, 2.97], [10.94, 0.78, 3.57], [4.51, 9.01, 5.39], [7.34, 10.0, 13.28], [11.74, 6.22, 10.36], [11.47, 7.71, 12.35]], "La": [[12.51, 10.52, 12.68], [12.72, 1.46, 6.39], [10.34, 3.75, 11.13], [8.13, 6.09, 3.27], [11.7, 12.4, 8.48], [3.34, 10.96, 3.72], [5.84, 5.58, 10.61], [9.22, 5.95, 8.34], [2.09, 1.58, 11.06], [3.12, 1.22, 7.33], [4.67, 3.4, 2.42], [7.68, 8.51, 6.28], [5.97, 0.23, 9.98], [5.42, 10.26, 11.07], [6.23, 3.2, 7.42], [1.89, 0.71, 3.94], [10.41, 3.65, 4.75], [8.36, 11.14, 9.16], [6.01, 8.93, 2.38], [1.67, 11.48, 6.81], [4.7, 6.07, 5.05], [5.21, 11.17, 7.36], [2.82, 0.55, 1.06], [8.52, 7.46, 11.62], [1.53, 4.04, 5.19], [9.52, 1.87, 8.22], [11.05, 3.37, 1.11], [2.81, 4.74, 8.82], [3.86, 8.13, 8.45], [12.58, 4.9, 7.94], [2.8, 9.82, 0.32], [12.32, 0.15, 1.04], [1.12, 3.85, 0.65], [1.42, 10.57, 10.16], [5.57, 0.3, 4.57], [1.4, 7.84, 5.56], [3.92, 6.22, 0.61], [13.38, 7.31, 1.54], [7.67, 4.93, 0.3], [5.5, 12.31, 0.88], [8.86, 12.54, 13.35], [8.19, 1.52, 2.42], [11.29, 9.0, 9.56], [9.12, 12.4, 5.38], [9.69, 9.07, 1.31], [12.73, 11.82, 4.56], [5.69, 2.28, 12.71], [11.34, 8.7, 4.42], [1.09, 6.92, 11.24]]}}, "density": {"method": "The volume that VASP's r²SCAN gave after the learned potential's quench.", "known_error": "Against 31 measured amorphous metals it was 3% high on average, and its root-mean-square error in a change was 9%.", "g_per_cm3": 6.83}, "resistivity": {"method": "Calculated by the Kubo–Greenwood formula, in r²SCAN without spin, by our plane-wave PAW DFT code, at 500 eV on a shifted 3×3×3 mesh. The formula's delta function is broadened to a half-width of 0.1 eV at 1/e of its height. The conductivity is averaged over the axes. The structure is VASP's relaxed one, with no thermal motion, so the temperature enters only by the Fermi function. Spin–orbit coupling, localisation beyond the cell, and a real sample's impurities, voids and surfaces are left out.", "known_error": "It narrowly missed our bar on 93 measured amorphous metals with under 40% of Mn, Fe and Co. It was about 10% low on average, and the root-mean-square error of the logarithm was 26% (32% among films), against 53% for one constant. By a split made afterwards, the 71 that are based on transition metals give 21% against 28%, with 83% of clearly different pairs in the right order, where our bar is 85%. All ten that measure over 300 µΩ cm came out at 0.4 to 0.7 of that. Only one of the 93 held nitrogen, and none was a boride or phosphide of an early transition metal.", "at_300_k_microohm_cm": 132.0, "at_other_broadenings_microohm_cm": {"0.05 eV": 140.0, "0.2 eV": 134.0, "0.4 eV": 139.0}, "notes_on_the_results": {"cautions": ["Among the checked alloys that were calculated at 100 to 200 µΩ cm, one constant did as well as this method (22%), so a small difference from another such alloy may not be real."]}}, "density_of_states": {"method": "Our sums over the same levels, in r²SCAN without spin, by our plane-wave PAW DFT code, each broadened by exp(−x²/s²) with s = 0.15 eV, and counting both spins.", "known_error": "It wasn't checked against measurements. A measured Sommerfeld coefficient is larger than the bare one, by the electrons' coupling to vibrations and spins.", "at_the_fermi_level_per_ev_and_atom": 0.92}, "run_times": ["r²SCAN ground state and Kubo–Greenwood sums in our DFT code (100 atoms): 665 s on 16 vCPUs (AMD EPYC)."]}